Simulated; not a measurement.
{"material": "Im-3m W(110) on Pm-3m YMg(110)", "family": "joints between two conductors", "design": {"substrate": "YMg", "film": "W", "fit": 1}, "method": "One abrupt interface between two stoichiometric slabs in vacuum, at 0 K, with the film strained to the substrate. Indices are on the axes of each space group's standard setting. Each crystal was relaxed beforehand in r²SCAN+rVV10 in VASP. The learned potential PET-MAD ranked its faces and endings, and with D3 chose the arrangement, and but for magnetic metals and some other magnets set the film's thinning and inner displacements and each slab's far face, which DFT holds as they are. r²SCAN+rVV10 in our DFT code (PAW, 480 eV, dipole correction) relaxed up to 6 Å on each side of the interface, and the same atoms of each slab alone, for up to three pairs of endings. The values are those of the pair with the highest work of separation less the cost of its two cuts, which is the potential's less what the bare slabs gain in DFT.", "check_against_measurements": {"summary": "The works were compared with published values for 30 pairs. The 6 pairs of solid elements, whose values rest on estimated surface energies, were 0.27 J/m² off (root mean square), but the 24 of a metal on a carbide, nitride or boride, mostly measured as liquid drops and then raised by 28% (the median by which the solid metals' calculated surface energies exceed their liquids' measured surface tensions), were 1.3 J/m² too high on average, and their differences hardly beat predicting none (1.15 against 1.26 J/m²). The work functions of 41 faces, nearly all of elements, were 0.31 eV off, and 0.11 eV too low on average. Works between other compounds, and the distance, are unchecked. About a fifth of the library was added after this comparison: most of its magnets, ordered alloys and semimetals, every crystal of over 24 atoms, and those with Pr, Nd or a noble gas.", "properties": {"work of separation": {"bar": "missed, with an error in a change of 1.18 J/m², against a bar of 0.45 and 1.44 for predicting no change", "least_change_taken_as_resolved": "1.45 J/m²"}, "contact potential": {"bar": "missed, with an error in a change of 0.41 eV, against a bar of 0.30 and 0.82 for predicting no change", "least_change_taken_as_resolved": "0.45 eV"}}}, "warnings": ["Nothing tests how far the two crystals would react in time, or whether this interface could be grown. Other faces, endings or oxygen contents can give very different values."], "substrate": {"formula": "YMg", "space_group": "Pm-3m", "lattice_lengths_A": [3.802, 3.802, 3.802], "face": "(110)", "cells_in_the_ending": 1, "outer_planes_before_relaxing": "YMg, YMg at 2.7 Å", "on_the_relaxed_bare_face": "each element's outermost atom lies at a depth of 0.0 Å for Mg and 0.3 Å for Y", "bare_work_function_eV": 3.77}, "film": {"formula": "W", "space_group": "Im-3m", "lattice_lengths_A": [3.159, 3.159, 3.159], "face": "(110)", "cells_in_the_ending": 1, "outer_planes_before_relaxing": "W, W at 2.2 Å", "note": "The lattice lengths are the unstrained crystal's, and the bare levels the strained film's.", "bare_work_function_eV": 5.06}, "fit": "6 cells of W(110) on 2 of YMg(110), with [1-1-1] along [1-10], in 40.9 Å² and 56 atoms; the film is strained by −1.7% and −1.7% in the plane and +1.4% along its normal", "values": {"work_of_separation_J_per_m2": 3.22, "shortest_distance_across_A": 2.81, "contact_potential_eV": 1.29}, "standard_errors": {}, "definitions": {"work_of_separation_J_per_m2": "The energy to part the interface into two relaxed slabs, with the film still strained.", "shortest_distance_across_A": "The shortest distance between an atom of the substrate and one of the film.", "contact_potential_eV": "The film's work function less the substrate's, on the bare faces that join."}, "search": ["the learned potential PET-MAD, with D3's dispersion, relaxed 32 placings, and has a work of separation of 3.43 J/m² for this one", "YMg ends, before relaxing and in one cell of its face, in YMg, YMg at 2.7 Å"], "other_endings": [], "bonding": "shortest distance across 2.81 Å (W–Y, the film's atom first); contacts within 1.17 times their covalent radii and 0.7 Å of both atoms' shortest: W–Y 12.2 per nm² at 2.81–3.37 Å, W–Mg 14.7 per nm² at 2.87–3.23 Å", "structure": {"cell_A": [[0.0, 5.377, 0.0], [-7.605, 0.0, 0.0], [0.0, 0.0, 38.4]], "symbols": "Y Mg Y Mg Y Mg Y Mg Y Mg Y Mg Y Mg Y Mg Y Mg Y Mg W W W W W W W W W W W W W W W W W W W W W W W W W W W W W W W W W W W W", "substrate_atoms": 20, "positions_from_the_learned_potential_A": [[-3.8, 5.37, 7.05], [-1.9, 2.68, 6.9], [-3.81, 2.69, 9.56], [-1.9, 5.38, 9.65], [-3.8, 0.0, 12.28], [-1.9, 2.69, 12.28], [-3.81, 2.7, 14.93], [-1.9, 0.0, 14.96], [-3.83, 5.38, 17.66], [-2.01, 2.78, 17.7], [-0.0, 5.37, 7.05], [-5.71, 2.68, 6.9], [-0.0, 2.69, 9.56], [-5.7, 5.38, 9.65], [0.0, 0.0, 12.28], [-5.7, 2.69, 12.28], [-7.6, 2.7, 14.96], [-5.69, 0.02, 14.95], [-7.59, 0.01, 17.69], [-5.6, 2.62, 17.72], [-2.45, 3.67, 31.5], [-1.19, 4.57, 29.32], [-2.46, 3.67, 27.06], [-1.19, 4.57, 24.8], [-2.44, 3.66, 22.53], [-1.23, 4.53, 20.29], [-4.99, 4.57, 31.5], [-3.72, 0.09, 29.32], [-4.99, 4.57, 27.06], [-3.73, 0.09, 24.8], [-4.99, 4.56, 22.55], [-3.72, 0.09, 20.42], [-7.52, 0.09, 31.5], [-6.26, 0.98, 29.32], [-7.53, 0.09, 27.06], [-6.26, 0.98, 24.8], [-7.52, 0.09, 22.54], [-6.23, 1.01, 20.27], [-2.45, 0.98, 31.5], [-1.19, 1.88, 29.32], [-2.46, 0.98, 27.06], [-1.19, 1.88, 24.8], [-2.45, 0.99, 22.55], [-1.17, 1.84, 20.26], [-4.99, 1.88, 31.5], [-3.72, 2.78, 29.32], [-4.99, 1.88, 27.06], [-3.73, 2.77, 24.8], [-5.0, 1.9, 22.53], [-3.73, 2.77, 20.19], [-7.52, 2.78, 31.5], [-6.26, 3.67, 29.32], [-7.53, 2.77, 27.06], [-6.26, 3.67, 24.8], [-7.52, 2.77, 22.54], [-6.27, 3.71, 20.27]], "relaxed_positions_A": [[-3.8, 5.37, 7.05], [-1.9, 2.68, 6.9], [-3.81, 2.69, 9.56], [-1.9, 5.38, 9.65], [-3.8, 0.0, 12.28], [-1.9, 2.69, 12.28], [-3.8, 2.69, 14.97], [-1.88, -0.01, 14.98], [-3.84, 5.36, 17.63], [-2.01, 2.76, 17.71], [-0.0, 5.37, 7.05], [-5.71, 2.68, 6.9], [-0.0, 2.69, 9.56], [-5.7, 5.38, 9.65], [0.0, 0.0, 12.28], [-5.7, 2.69, 12.28], [-7.61, 2.69, 14.96], [-5.73, 0.01, 14.96], [-7.59, 0.01, 17.72], [-5.59, 2.62, 17.74], [-2.45, 3.68, 31.53], [-1.18, 4.57, 29.34], [-2.46, 3.67, 27.09], [-1.19, 4.57, 24.82], [-2.44, 3.67, 22.55], [-1.23, 4.53, 20.3], [-4.98, 4.57, 31.53], [-3.72, 0.09, 29.34], [-4.99, 4.57, 27.09], [-3.72, 0.09, 24.83], [-5.0, 4.56, 22.56], [-3.71, 0.1, 20.43], [-7.52, 0.09, 31.53], [-6.25, 0.99, 29.34], [-7.53, 0.09, 27.09], [-6.26, 0.98, 24.82], [-7.52, 0.09, 22.56], [-6.22, 1.01, 20.29], [-2.45, 0.99, 31.53], [-1.18, 1.88, 29.34], [-2.46, 0.99, 27.09], [-1.19, 1.88, 24.83], [-2.45, 0.99, 22.56], [-1.17, 1.84, 20.3], [-4.98, 1.88, 31.53], [-3.72, 2.78, 29.34], [-4.99, 1.88, 27.09], [-3.72, 2.78, 24.83], [-5.0, 1.89, 22.55], [-3.73, 2.78, 20.22], [-7.52, 2.78, 31.53], [-6.25, 3.68, 29.34], [-7.53, 2.78, 27.09], [-6.26, 3.67, 24.83], [-7.53, 2.78, 22.56], [-6.26, 3.71, 20.3]], "largest_force_eV_per_A": 0.01}, "run_times": ["structure search with the learned potential PET-MAD and D3 (56 atoms): 77 s on 16 vCPUs (AMD EPYC).", "r²SCAN+rVV10 relaxation of a slab in our DFT code, 3 runs (20 to 56 atoms): 25 to 142 s each on 16 vCPUs (Intel Xeon).", "r²SCAN+rVV10 single point of a slab in our DFT code, 3 runs (20 to 56 atoms): 9 to 72 s each on 16 vCPUs (AMD EPYC)."]}